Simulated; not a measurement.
{"formula": "Hf2WFe5B2", "space_group": "P4/mbm", "property": "plasma frequency and Fermi velocity", "method": {"name": "r²SCAN", "program": "The DFT code and BoltzTraP2 26.3.1", "known_error": "In our tests on 28 metals, its plasma frequencies missed the measured ones by 13% in the median and were mostly too high, most of all in the magnets Fe and FeSn, at 1.7 and 2.6 times the measured."}, "notes": ["BoltzTraP2 interpolated the bands from 1080 irreducible k-points. The sums over the Fermi surface are at 300 K, without spin–orbit coupling. The plasma frequency is Drude's, unscreened. All electrons are taken to have one mean free path λ, which isn't calculated. Correlations that make electrons heavier are left out.", "These are the figures of the magnetic order that is given, and can change much with that order.", "The remaining notes are on the crystal's structure and ground state.", "r²SCAN puts the magnetic metals Cr, Fe and Co too low in energy beside many of their compounds, so one that has been made can seem unstable, most of all where that element is among its competing phases."], "caution": "Some of these results are doubtful; see the notes after them.", "values": {"plasma_frequency_eV": 1.14, "rms_fermi_velocity_1e5_m_per_s": 2.61, "resistivity_times_mean_free_path_1e-16_ohm_m2": 104, "lowest_plasma_frequency_eV": 1.08, "highest_plasma_frequency_eV": 1.17, "resistivity_times_mean_free_path_along_best_axis_1e-16_ohm_m2": 101, "resistivity_times_mean_free_path_along_worst_axis_1e-16_ohm_m2": 112}, "structure": {"cell": {"a": 8.828, "c": 2.946}, "sites": [["Hf", "4g", 0.1749, 0.6749, 0], ["W", "2a", 0, 0, 0], ["Fe", "2c", 0, 0.5, 0.5], ["Fe", "8j", 0.0688, 0.2188, 0.5], ["B", "4g", 0.3819, 0.8819, 0]], "relaxed_in": "r²SCAN", "starting_structure": "a calculated one from the Alexandria database"}, "ground_state": {"method": "r²SCAN", "program": "dft", "energy_above_hull_meV_per_atom": 160, "magnetic_order": "antiferromagnetic", "kind_of_order_is_decided_in_this_method": false}, "notes_on_the_results": {"notes": ["The plasma frequency is 1.17 eV in the ab plane and 1.08 along c, with a root mean square of 1.14. On their own k-mesh, these sums have 0.084 states per eV and atom at the Fermi level.", "The resistivity times λ is 101 × 10⁻¹⁶ Ω m² in the ab plane and 112 along c, with a harmonic mean of 104.", "In this method it has few carriers, whose number rests on a slight overlap of the bands, so these figures are only rough.", "The remaining notes are on the crystal's structure and ground state.", "The magnetic order is undecided, since the lowest states are too close to rank with confidence. DFT often gives a metal weak moments that the real one lacks, so this one's may not be real."]}, "run_times": {"this_property": ["r²SCAN single point with band energies, 10 runs (20 atoms, 384 k-points, spin-polarised): from 77 s (bands at 205 k-points) to 3.9 min (bands at 320 k-points) on 16 vCPUs, summing to 22 min.", "BoltzTraP2, band interpolation and Boltzmann transport, 4 runs (20 atoms, 22 bands): from 3 s (175 irreducible k-points) to 11 s (1,080 irreducible k-points) on 4 vCPUs (AMD EPYC), summing to 24 s.", "Together these used 5.9 vCPU-hours."]}}